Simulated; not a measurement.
{"formula": "Co2MnSi", "space_group": "P4/mmm", "property": "Bader charges", "method": {"name": "r²SCAN, with Bader's analysis of the density", "program": "our DFT code", "known_error": "In our tests on over 100 crystals, our DFT code's and VASP's mean charges of an element differed by 0.01 e in the median, and by about 0.3 e at most, in perchlorates, where our DFT code's match a calculation with all the electrons."}, "notes": ["A Bader charge is not an oxidation state: in a salt it's usually smaller, and in an alloy it also counts how the atoms share the space.", "Our own script averages the atoms' charges, and gives any maximum of the density on a bond between two like atoms of a non-metal or metalloid to those atoms.", "Electrons between the atoms, as in an electride, count as an atom's unless the density has a maximum there.", "The remaining notes are on the crystal's structure and ground state.", "r²SCAN puts the magnetic metals Cr, Fe and Co too low in energy beside many of their compounds, so one that has been made can seem unstable, most of all where that element is among its competing phases.", "r²SCAN can give a metal moments that are too large, or that the real one lacks, and can choose the wrong order."], "structure": {"cell": {"a": 3.9, "c": 2.881}, "sites": [["Co", "2e", 0, 0.5, 0.5], ["Mn", "1a", 0, 0, 0], ["Si", "1c", 0.5, 0.5, 0]], "relaxed_in": "r²SCAN", "starting_structure": "a calculated one from the Open Quantum Materials Database"}, "values": {"mean_charges_e": {"Co": -0.39, "Mn": 0.59, "Si": 0.2}, "mean_basin_volumes_Å3": {"Co": 11.3, "Mn": 9.6, "Si": 11.5}}, "ground_state": {"method": "r²SCAN", "program": "our DFT code", "energy_above_hull_meV_per_atom": 77, "magnetic_order": "ferromagnetic"}, "notes_on_the_results": {"notes": ["The remaining notes are on the crystal's structure and ground state.", "The crystal lies 77 meV per atom above another structure of this formula, one from the Materials Project in space group Fm-3m."]}, "run_times": {"this_property": ["Our DFT code, r²SCAN single point with Bader charges (4 atoms, 4,608 k-points, spin-polarised): 59 s on 4 vCPUs (AMD EPYC)."]}}